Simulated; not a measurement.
{"formula": "KY2CuBr8", "space_group": "P-1", "property": "refractive index and optical absorption", "method": {"name": "r²SCAN+rVV10 by independent particles, moved to HSE06's gap, without excitons, local fields, phonons or spin–orbit coupling", "program": "dft", "known_error": "In our tests on 54 crystals with direct gaps over 1.2 eV, it missed the refractive index measured below the gap by 3% on average, while Abbe numbers were about a quarter too high, and absorption near the edge was often only half the measured."}, "notes": ["Local fields would lower the index and the absorption most for light polarised perpendicular to its layers. In our tests on four layered semiconductors, that index less the one within the layers was 0.2 to 0.6 too high, so a large birefringence may be half the real one, and a small one many times too small or of the wrong sign.", "The onsets share the error of HSE06's gap. In our tests on 80 compounds of Cu or Ag, HSE06 missed the measured gap by 0.35 eV on average, and was usually too narrow.", "The remaining notes are on the crystal's structure and ground state.", "r²SCAN binds monovalent Cu in halides too weakly against divalent Cu and the metal, by 0.3 to 0.5 eV for each Cu atom in our tests against measurement. So it makes the real CuCl, CuBr and CuI unstable, and halides with less Cu too stable.", "r²SCAN+rVV10 puts Cu's and Ag's filled d levels too high, so such a compound's gap is typically 1 to 2 eV too narrow, and can close."], "values": {"refractive_index_at_long_wavelengths": 1.81, "electronic_permittivity": 3.29, "refractive_index_at_589_nm": 1.85, "refractive_index_at_589_nm_by_polarisation": {"at 40° from a": 1.81, "at 15° from c": 1.86, "at 15° from b": 1.89}, "birefringence_at_long_wavelengths": 0.066, "birefringence_at_589_nm": 0.079, "abbe_number": 29, "onset_of_direct_absorption_at_1_per_μm_eV": 4.03, "onset_above_band_gap_eV": 0.61, "onset_of_direct_absorption_at_10_per_μm_eV": 5.84, "direct_absorption_at_589_nm_per_μm": 0, "efficiency_of_an_ideal_solar_cell_0.5_μm_thick_by_direct_absorption_percent": 0.2}, "structure": {"cell": {"a": 6.742, "b": 7.758, "c": 8.341, "alpha": 83.6, "beta": 89.42, "gamma": 65.46}, "sites": [["K", "1a", 0, 0, 0], ["Y", "2i", 0.0203, 0.4813, 0.2593], ["Cu", "1b", 0, 0, 0.5], ["Br", "2i", 0.1979, 0.7667, 0.7024], ["Br", "2i", 0.261, 0.2775, 1.0059], ["Br", "2i", 0.2638, 0.2617, 0.5407], ["Br", "2i", 0.2749, 0.671, 0.2554]], "relaxed_in": "r²SCAN+rVV10", "starting_structure": "a calculated one from the Alexandria database"}, "ground_state": {"method": "r²SCAN+rVV10", "program": "dft", "energy_above_hull_meV_per_atom": 80, "magnetic_order": "none"}, "notes_on_the_results": {"notes": ["Every transition is moved up by 1.24 eV, which makes the least direct gap 3.43 eV, as in HSE06. That is also its band gap.", "The transition across r²SCAN+rVV10's least direct gap, at Γ, is forbidden or nearly so: its Kane energy 2|p|²/m is under 0.01 eV. The first transition at that point whose mean Kane energy is 1 eV or more lies 2.48 eV higher.", "Direct absorption that is under 1 per μm, but can still matter in a thick piece, begins at the least direct gap of 3.43 eV.", "Some polarisation reaches 1 per μm at 4.02 eV, and at 4.38 eV all of them do, a spread of 0.37 eV. The first polarisation lies at 21° from b and the last at 41° from a, 81° apart.", "Up to 10 eV, the mean ε₂, smoothed by 0.1 eV, has peaks of 0.64 at 4.6 eV and 5.2 at 8.7 eV."]}, "run_times": {"this_property": ["HSE06 single point with band energies (12 atoms, 36 k-points, bands at 7 k-points): 29 s on 32 vCPUs (Intel Xeon).", "r²SCAN+rVV10 single point with independent-particle optics (12 atoms, 48 k-points, 24-point k-mesh for the optics, 132 bands, k·p interpolation between the k-points): 47 s on 16 vCPUs (Intel Xeon).", "r²SCAN+rVV10 single point with independent-particle optics (12 atoms, 48 k-points, 1 k-point for the optics, 34 empty bands): 28 s on 16 vCPUs (Intel Xeon).", "Together these used 35 vCPU-minutes."]}}